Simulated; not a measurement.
{"formula": "CoPSe", "space_group": "Pbca", "property": "point defect", "of": {"defect": "S on Se's site"}, "method": {"name": "r²SCAN supercell at one k-point, searched from several starting structures in PBEsol, corrected for its size, and set against HSE06's band edges", "program": "VASP 6.6.1, with our DFT code for the band edges and the permittivity, and pydefect 0.10.1 for the correction"}, "notes": ["Charges from +2 to −2 were calculated, in a supercell of 96 atoms whose images lie 11.3 Å apart. There, at one mean-value k-point, away from Γ, VASP relaxed 15 defect structures with PBEsol, and then, with r²SCAN, the best at each charge that the defect held. A relaxation stops, often at its first step in the second functional, once it is predicted to gain under 4 meV more in the first or 8 meV in the second, and that gain is counted. One that runs out of steps may have up to 50 meV left. The size correction (after Kumagai and Oba) uses a static permittivity of 22 to 23 by axis.", "An electron that might trap itself beside it wasn't sought. Only the nearest neighbours are listed, so longer bonds may be left out. HSE06 may make the gap of a non-magnetic compound of Co far too wide, as it does pyrite's by over 1 eV, so levels may lie nearer one edge or both than is given. The edges' error also passes into the formation energies of charged states, and of those with a shallow or localised carrier."], "values": {"host_band_gap_eV": 1.47, "stable_charges": [0], "transition_levels": [], "formation_energy_with_fermi_level_at_valence_band_top_eV": {"0": 0.16}, "formation_energy_with_fermi_level_in_mid_gap_eV": 0.16, "growth_for_these_energies": {"favours_the_defect": "most", "chemical_potentials_from_elements_at_0_K_eV": {"S": -0.4, "Se": 0.0}, "in_equilibrium_with": ["solid CoPS (structure by analogy)"]}}, "structure": {"cell": {"a": 5.577, "b": 5.659, "c": 11.191}, "sites": [["Co", "8c", 0.0135, 0.1787, 0.1198], ["P", "8c", 0.1264, 0.6807, 0.5648], ["Se", "8c", 0.1184, 0.0703, 0.3237]], "relaxed_in": "r²SCAN", "starting_structure": "a calculated one from the Materials Project"}, "ground_state": {"method": "r²SCAN", "program": "our DFT code", "energy_above_hull_meV_per_atom": 0, "magnetic_order": "none"}, "notes_on_the_results": {"notes": ["Aligned by the mean electrostatic potential, HSE06's valence-band top lies 0.32 eV below r²SCAN's, and its conduction-band bottom 0.32 eV above r²SCAN's, whose gap is 0.83 eV with the supercell's settings. Unless it is said below, a deep level stays put while those edges move, so its depth changes by that edge's shift.", "The defect is neutral at every Fermi level, with no level in the gap.", "At a charge of 0, it has 1 P at 2.22 Å and 3 Co at 2.31 to 2.40 Å, where Se had 1 P at 2.33 Å and 3 Co at 2.37 to 2.43 Å.", "The remaining notes are on the crystal's structure and ground state.", "At its size, the gap in r²SCAN is typically 20 to 40% too narrow, by our tests, and can be under half the real one."], "on_the_method": {"known_error": "This sort of defect wasn't checked systematically, but donors' levels deeper than 0.1 eV were 0.4 eV from measured ones on average, and anion vacancies' 0.6 eV; formation energies were 0.5 eV off for Schottky and Frenkel pairs, nearly all in halides, and a like calculation of neutral oxygen vacancies was 0.8 eV off."}}, "run_times": {"this_property": ["Our DFT code, r²SCAN single point (24 atoms, 24 k-points): 16 s on 4 vCPUs (Intel Xeon).", "Our DFT code, HSE06 single point with band energies (24 atoms, 75 k-points, bands at 6 k-points): 9.3 min on 32 vCPUs (Intel Xeon).", "Our DFT code, r²SCAN single point with band energies (24 atoms, 64 k-points, bands at 4 k-points): 47 s on 4 vCPUs (Intel Xeon).", "Our DFT code, r²SCAN DFPT Γ-point phonons, permittivity and Born charges with their ground state (24 atoms, 64 k-points, further k-points of its own for the field's response): 4.0 min on 16 vCPUs (Intel Xeon).", "pydefect, finite-size charge corrections, 12 runs: 2 s each on 4 vCPUs (AMD EPYC), summing to 24 s.", "Its runs, timed or not, include those on the perfect crystal, and any on an element, but not those behind its hull of competing phases."]}}